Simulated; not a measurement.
{"film": "amorphous In–Sn–Zn oxide (In:Sn:Zn = 3:1:2)", "atoms_in_a_cell": {"In": 30, "Sn": 10, "Zn": 20, "O": 85}, "method": "Plane-wave PAW calculations in our DFT code, on periodic amorphous cells of 52 to 72 metal atoms, which a learned potential quenched and r²SCAN relaxed. The other methods are single points there, and the nuclei are at rest. DD-PBE0 has 1/ε∞ of exact exchange, and HISS is a double range-separated hybrid. DD-RSH-CAM has Thomas and Fermi's range here, counting any filled outer d shells, which isn't fitted to ε(q) as the published method's is. In the gaps that share is 0.251 and that range 1.28 Å⁻¹, while for ε∞ DD-PBE0's share is 1.11 over r²SCAN's ε∞ of the cell. The structures are from the one k-point (¼, ¼, ¼), and the levels and masses from a 2×2×2 mesh that includes Γ. Permittivities are by perturbation theory, with the field on a shifted 2×2×2 mesh in r²SCAN, and at that one k-point in DD-PBE0, which lowered a hybrid's ε∞ by 1% in a cell of InGaZnO₄. The middle of the smooth cutoff is at 540 eV, or 510 in the hybrids and 570 in TASK, and the ageing's trials were at 330.", "film's_making": "The film is modelled by 6 cubic and periodic cells of 145 atoms, with no surface and no hydrogen of their own. They're fully oxidised (In at +3, Sn at +4, Zn at +2), so no cation dopes them, and they have no carriers. A learned potential cooled each from a melt, at 30 K/ps from 1,900 to 700 K, at no pressure. Its cations began mixed at random, and cells so small can't show whether they would separate. r²SCAN relaxed the cells to zero pressure, though a cube keeps a shear stress, mostly of 1 to 2 GPa, and aged them: it put a vacancy (neutral, and +2) or a proton at each O, or a hydride beside each metal atom, relaxed, undid that and relaxed again, and kept forms that were over 0.04 eV lower with no O–O or metal–metal bond. A wider search can still find lower ones. A sputtered or ALD film isn't made so, and its structure may differ.", "definitions": "The gap is from the highest filled level to the lowest empty one. The former is a localised tail state, so it isn't a Tauc gap. An edge's zero is the electrostatic potential within 0.5 Å of the O nuclei, less the free atom's, as a mean. It depends on the PAW datasets, so only changes between films in one method mean anything. Those aren't band offsets, since the zero moves with O's neighbours, as a core level does. The mass is the mean of three at the conduction band's minimum, with no carriers. The ions' part is harmonic and at fixed strain, and one soft mode can raise it greatly, so a film's is its cells' median. A metal atom is bonded to each O within 2.65 Å for In, 2.6 Å for Sn and 2.5 Å for Zn. The number of atoms that a state is spread over is the inverse of the sum of their shares' squares. Bragg strength is the mean of the three largest |⟨exp(ik·r)⟩|², and crystal-like atoms are counted by Steinhardt's q₆, each for the more ordered of the cations and the anions. A cell that passed 0.35 or 25% was dropped.", "known_errors": "The following tests are of the same methods in amorphous In–Ga–Zn oxides, and not in this film. In one cell of InGaZnO₄, Γ alone gave gaps within 0.05 eV (1.1%) of this mesh's in r²SCAN, TASK, HSE06, PBE0, DD-RSH-CAM and G₀W₀, and finer meshes raised r²SCAN's ε∞ by 0.4%. G₀W₀'s gap there, at Γ, was 21% wider from HSE06 than from r²SCAN. Before any ageing, eight cells of InGaZnO₄ that were three times as large had mean gaps at Γ 11 ± 4% narrower in r²SCAN and 7 ± 2% in HSE06 than eight of 168 atoms (with standard errors). So the gap isn't converged in size, probably since a larger cell holds a deeper tail state. In r²SCAN those cells were 1.3 ± 0.8% denser, and their mean bonds 0.1 to 0.2% longer. For ten cells drawn at random across the films, r²SCAN in VASP (at 600 eV, with its own PAW datasets) gave gaps at Γ 1.2 to 2.7% narrower than our DFT code's, and pressures of 0.8 to 1.1 GPa, which our DFT code's stiffnesses turn into 0.8 to 1.2% more volume. With harder datasets, at 750 eV and Γ alone, one of them had −0.6 GPa.", "lab_check": "Measured amorphous oxides with Sn, Si or Mg were compared with the nearest of our films, or with a mean of two. Films with W, Al, Hf or any other added cation weren't checked, nor were any masses, edges or permittivities. Four densities, of In–Si and In–Sn oxides, were 7.2% off in r²SCAN (root mean square), and their changes by 60% of the measured ones, which misses our bars of 5 and 50%. In–Si's three were 5 to 9% too high and In–Sn's 4% too low, but they were measured in different ways. With no bar set, ours were 16 and 21% denser than an ALD Sn–Zn oxide and SnO₂ from solution. The peaks of nine In–O, Sn–O and Zn–O bond lengths were 0.8% off (root mean square), within our bar of 2%. Against six measured gaps of oxides with Sn or Mg, HSE06's were 17 to 45% too narrow (31% on average), which misses our bar of 15%, r²SCAN's 63% and TASK's 36%, while DD-RSH-CAM's were on average 18% too wide. HISS's and DD-PBE0's were 12 and 15% off, either way (root mean squares). No method gave the changes from film to film better than guessing none, though the papers' ways of reading a gap differ by about as much as their films do. A measured gap is an extrapolated onset, which leaves out the tail states that set these.", "cell": 6, "structure_in_r²SCAN": {"cube's_side_Å": 12.3148, "positions_Å": ["In 7.779 2.563 0.341", "In 1.116 8.409 10.164", "In 4.824 10.525 9.897", "In 6.534 7.772 8.406", "In 9.984 7.177 9.444", "In 9.710 3.956 10.225", "In 10.850 6.235 4.614", "In 5.083 8.072 1.866", "In 7.163 9.955 4.279", "In 6.155 1.206 2.983", "In 10.039 1.120 8.078", "In 1.804 6.159 5.278", "In 6.049 4.174 9.824", "In 12.279 11.822 2.060", "In 4.354 10.926 3.352", "In 1.048 4.598 2.434", "In 4.358 6.993 10.790", "In 1.595 9.454 3.871", "In 3.501 3.844 0.182", "In 3.028 10.317 0.197", "In 8.806 4.593 7.196", "In 0.580 2.289 9.702", "In 0.415 12.146 5.585", "In 1.912 3.090 6.654", "In 4.197 1.763 8.699", "In 8.151 3.792 4.105", "In 10.412 10.102 4.282", "In 4.513 4.645 3.493", "In 9.862 5.383 0.916", "In 2.345 1.620 3.794", "Sn 11.813 8.034 1.634", "Sn 5.333 3.162 6.012", "Sn 0.063 5.472 8.094", "Sn 2.213 11.209 8.521", "Sn 6.608 5.348 1.131", "Sn 4.163 9.206 6.070", "Sn 9.923 1.316 3.007", "Sn 8.884 8.614 6.593", "Sn 9.435 0.106 11.737", "Sn 11.394 10.690 8.732", "Zn 6.093 6.876 4.942", "Zn 4.368 5.753 7.373", "Zn 4.958 0.953 11.757", "Zn 7.009 11.258 7.228", "Zn 0.312 11.851 11.310", "Zn 8.562 8.362 1.793", "Zn 8.089 10.320 9.772", "Zn 2.595 4.919 9.485", "Zn 12.129 8.614 6.680", "Zn 7.181 1.008 9.378", "Zn 7.184 8.070 11.712", "Zn 8.229 1.585 5.946", "Zn 4.020 12.242 5.942", "Zn 0.179 5.596 11.589", "Zn 1.860 1.420 0.566", "Zn 2.205 7.131 1.045", "Zn 10.138 9.609 11.568", "Zn 11.463 2.710 0.488", "Zn 11.414 3.161 5.363", "Zn 6.674 10.991 0.781", "O 9.115 5.304 5.239", "O 10.457 9.033 7.926", "O 2.540 10.004 10.457", "O 2.362 5.283 7.234", "O 1.526 11.767 0.546", "O 5.191 8.922 3.857", "O 3.006 9.871 2.253", "O 3.331 1.942 11.802", "O 0.021 3.730 7.137", "O 9.721 3.415 12.271", "O 11.867 4.598 0.964", "O 7.973 4.086 2.043", "O 10.679 6.618 2.559", "O 11.668 1.510 1.983", "O 5.121 7.611 6.766", "O 5.130 5.224 5.509", "O 3.628 12.264 9.483", "O 10.382 5.815 11.134", "O 2.323 2.682 8.669", "O 5.524 6.113 9.045", "O 2.540 8.105 5.344", "O 11.048 11.545 0.133", "O 5.086 1.281 6.794", "O 11.996 9.807 2.616", "O 10.394 5.202 8.461", "O 8.811 9.753 3.008", "O 3.385 3.030 5.192", "O 0.734 1.944 5.214", "O 2.673 5.455 3.524", "O 7.599 9.488 7.944", "O 5.694 2.022 10.121", "O 1.157 7.574 2.692", "O 5.709 10.732 5.840", "O 8.451 6.921 7.805", "O 6.316 11.393 2.754", "O 5.703 8.630 10.219", "O 8.767 10.478 5.696", "O 2.132 2.744 2.065", "O 8.696 8.498 10.493", "O 9.862 2.579 6.558", "O 2.074 5.270 0.601", "O 0.363 1.737 11.662", "O 8.218 10.869 11.820", "O 10.841 2.309 9.543", "O 8.381 1.501 10.848", "O 11.770 9.775 10.509", "O 5.827 6.321 2.897", "O 0.021 6.673 6.389", "O 10.165 3.123 3.772", "O 3.596 8.210 0.296", "O 10.175 8.460 0.689", "O 4.891 11.254 12.018", "O 0.546 7.543 12.221", "O 12.098 7.144 9.167", "O 0.151 4.863 4.364", "O 5.721 6.760 0.025", "O 8.952 0.954 1.272", "O 4.847 3.743 7.906", "O 7.999 3.931 9.026", "O 6.739 9.049 1.066", "O 6.997 4.279 11.741", "O 5.001 4.153 1.522", "O 3.799 10.015 7.917", "O 6.190 1.330 0.919", "O 0.689 4.547 9.918", "O 8.019 0.637 7.592", "O 1.400 12.044 3.612", "O 7.341 3.390 6.122", "O 10.869 12.138 3.933", "O 6.558 11.475 9.280", "O 7.517 8.048 5.216", "O 5.908 3.078 3.976", "O 0.582 12.201 9.431", "O 4.092 4.703 10.691", "O 0.835 9.739 8.137", "O 4.246 0.654 3.841", "O 0.093 10.041 5.306", "O 2.557 6.920 9.838", "O 11.277 12.008 7.179", "O 10.420 8.173 5.294", "O 9.808 11.666 9.648", "O 8.186 6.619 0.969", "O 3.154 10.617 5.059", "O 8.075 1.377 4.003", "O 2.174 0.106 6.881"], "greatest_shear_stress_from_being_held_cubic_GPa": 2.2}, "network_in_r²SCAN": {"percent_of_atoms_by_their_number_of_bonds": {"In": {"5": 50, "6": 47, "7": 3}, "Sn": {"5": 30, "6": 70}, "Zn": {"4": 40, "5": 60}, "O": {"3": 32, "4": 66, "5": 2}}, "bonds'_quartiles_Å": {"In–O": [2.099, 2.16, 2.23], "Sn–O": [2.021, 2.051, 2.1], "Zn–O": [1.965, 2.032, 2.113]}, "percent_of_linked_polyhedra_that_share": {"a corner": 71, "an edge": 28, "a face": 1}, "radius_of_a_cell's_widest_void_to_the_nuclei_Å": 2.5, "Bragg_strength": 0.25, "percent_of_crystal-like_atoms": 7, "mean_Bader_charges_e": {"In": 1.93, "Sn": 2.51, "Zn": 1.32, "O": -1.29}}, "edge_states_in_HSE06": {"highest_filled": {"atoms_that_it_is_spread_over": 8, "percent_on": {"In": 3, "Sn": 1, "Zn": 13, "O": 83}}, "lowest_empty": {"atoms_that_it_is_spread_over": 134, "percent_on": {"In": 28, "Sn": 8, "Zn": 13, "O": 52}}}, "warnings_on_these_values": ["permittivities: soft_polar_mode", "DD-PBE0's ε∞: coarse_field_mesh"], "values": {"gap, in eV": {"r²SCAN": 0.92, "TASK": 1.77, "HSE06": 1.98, "HISS": 2.88, "DD-PBE0": 2.68, "DD-RSH-CAM": 3.49}, "valence edge against a reference at the O atoms, in eV": {"r²SCAN": -10.1, "TASK": -10.58, "HSE06": -10.91, "HISS": -11.92, "DD-PBE0": -11.33, "DD-RSH-CAM": -12.16}, "conduction edge against a reference at the O atoms, in eV": {"r²SCAN": -9.19, "TASK": -8.82, "HSE06": -8.93, "HISS": -9.04, "DD-PBE0": -8.65, "DD-RSH-CAM": -8.67}, "electron's effective mass, in m₀": {"r²SCAN": 0.202, "TASK": 0.253, "HSE06": 0.227}, "optical permittivity ε∞": {"r²SCAN": 4.42, "DD-PBE0": 3.95}, "ions' part of the static permittivity": {"r²SCAN": 11.3}, "density, in g/cm³": {"r²SCAN": 6.49}, "mean In–O bond, in Å": {"r²SCAN": 2.185}, "mean Sn–O bond, in Å": {"r²SCAN": 2.077}, "mean Zn–O bond, in Å": {"r²SCAN": 2.062}, "mean number of bonds of In": {"r²SCAN": 5.53}, "mean number of bonds of Sn": {"r²SCAN": 5.7}, "mean number of bonds of Zn": {"r²SCAN": 4.6}, "mean number of bonds of O": {"r²SCAN": 3.71}}, "ageing_in_r²SCAN": {"trials": 315, "distinct_lower_forms_found,_summed_over_their_rounds": 0, "lower_forms_taken": 0, "each_cell's_fall_in_energy_eV": [0.0], "like_trials_afterwards_at_random_sites": 24, "falls_of_over_0.04_eV_in_those": []}, "note_on_the_runs": "A run of the ageing, or of its test, holds up to about 50 relaxations, of which only the longest gives the steps and atoms below. A figure in a warning there is one run's.", "run_times": ["anneals by molecular dynamics, and relaxations with a learned potential, and not DFT, 3 runs (145 atoms): 66 to 421 s each on one shared H100.", "r²SCAN relaxation of the atoms and the volume, in our DFT code (145 atoms): 30 s on 16 vCPUs (AMD EPYC).", "rough r²SCAN relaxations that age the cell, in our DFT code, 105 runs (144 to 146 atoms): 151 to 813 s each on 8 vCPUs (AMD EPYC, Intel Xeon).", "permittivities by perturbation theory, in r²SCAN and then DD-PBE0, in our DFT code (145 atoms): 78 s on one H100.", "single points in r²SCAN, TASK, HSE06, HISS, DD-PBE0, DD-RSH-CAM, with the search for lower states, in our DFT code (145 atoms): 168 s on one H100.", "effective masses by perturbation theory, in r²SCAN, TASK and HSE06, in our DFT code (145 atoms): 24 s on one H100.", "r²SCAN relaxations that test the cell's ageing, in our DFT code (144 atoms): 1,989 s on 16 vCPUs (Intel Xeon)."]}